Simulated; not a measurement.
{"formula": "IrGaB", "space_group": "Cmcm", "property": "Bader charges", "method": {"name": "r²SCAN, with Bader's analysis of the density", "program": "our DFT code", "known_error": "In our tests on over 100 crystals, our DFT code's and VASP's mean charges of an element differed by 0.01 e in the median, and by about 0.3 e at most, in perchlorates, where our DFT code's match a calculation with all the electrons."}, "notes": ["A Bader charge is not an oxidation state: in a salt it's usually smaller, and in an alloy it also counts how the atoms share the space.", "Our own script averages the atoms' charges, and gives any maximum of the density on a bond between two like atoms of a non-metal or metalloid to those atoms.", "Electrons between the atoms, as in an electride, count as an atom's unless the density has a maximum there.", "The values leave out spin–orbit coupling."], "values": {"mean_charges_e": {"Ir": -0.66, "Ga": 0.31, "B": 0.35}, "mean_basin_volumes_Å3": {"Ir": 17.0, "Ga": 15.1, "B": 5.7}}, "structure": {"cell": {"a": 2.864, "b": 18.3, "c": 2.879}, "sites": [["Ir", "4c", 0, 0.163, 0.25], ["Ga", "4c", 0, 0.4366, 0.25], ["B", "4c", 0, 0.7506, 0.25]], "relaxed_in": "r²SCAN", "starting_structure": "a calculated one from the Alexandria database"}, "ground_state": {"method": "r²SCAN", "program": "our DFT code", "energy_above_hull_meV_per_atom": 85, "magnetic_order": "none"}, "run_times": {"this_property": ["Our DFT code, r²SCAN single point with Bader charges (6 atoms, 1,440 k-points): 24 s on 4 vCPUs (AMD EPYC)."]}}